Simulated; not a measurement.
{"formula": "AgInSeS", "space_group": "Cc", "property": "effective masses", "method": {"name": "r²SCAN+rVV10 without spin–orbit coupling or phonons, as the bare bands' conductivity masses, averaged over each edge's carriers at 300 K", "program": "The DFT code and BoltzTraP2 26.3.1"}, "notes": ["A carrier's mass is the harmonic mean over directions.", "The distance to the next band is the least at one k-point, among the states within 0.1 eV of the edge.", "Spin–orbit coupling on its heavy atoms can change the masses markedly.", "The remaining notes are on the crystal's structure and ground state.", "r²SCAN+rVV10 puts Cu's and Ag's filled d levels too high, so such a compound's gap is typically 0.6 to 1.1 eV too narrow, and can close."], "caution": "Some of these results are doubtful; see the notes after them.", "values": {"electron_mass_mₑ": 0.11, "electron_masses_by_direction_mₑ": {"at 17° from the normal to the ab plane": 0.1, "at 17° from a": 0.11, "along b": 0.13}, "electron_density_of_states_mass_mₑ": 0.1, "effective_density_of_conduction_states_at_300_K_per_cm3": 8.5e+17, "conduction_bottom_at": "Γ", "distance_to_the_next_conduction_band_eV": 2.12, "hole_mass_mₑ": 0.62, "hole_masses_by_direction_mₑ": {"at 24° from the normal to the ab plane": 0.35, "at 24° from a": 0.99, "along b": 1.0}, "hole_density_of_states_mass_mₑ": 0.72, "effective_density_of_valence_states_at_300_K_per_cm3": 1.5e+19, "valence_top_at": "Γ", "distance_to_the_next_valence_band_eV": 0.08}, "structure": {"cell": {"a": 8.453, "b": 8.484, "c": 7.11, "beta": 126.04}, "sites": [["Ag", "4a", 0, 0.1525, 0], ["In", "4a", 0.0106, 0.3754, 0.5038], ["Se", "4a", 0.132, 0.1186, 0.7454], ["S", "4a", 0.1327, 0.3886, 0.2607]], "relaxed_in": "r²SCAN+rVV10", "starting_structure": "a calculated one from the Open Quantum Materials Database"}, "ground_state": {"method": "r²SCAN+rVV10", "program": "dft", "energy_above_hull_meV_per_atom": 5, "magnetic_order": "none"}, "notes_on_the_results": {"notes": ["The gap of these bands, 0.61 eV, is well under HSE06's with spin–orbit coupling, 1.20, so a light band's mass is probably too light."], "on_the_method": {"known_error": "These bands' gap is far from HSE06's, which our tests don't cover, and a light band's mass can then be off by a factor of two or more."}}, "run_times": {"this_property": ["r²SCAN+rVV10 single point with band energies, 5 runs (8 atoms, 120 k-points): from 14 s (bands at 72 k-points) to 49 s (bands at 320 k-points) on 16 vCPUs, summing to 2.2 min.", "r²SCAN+rVV10 single point with band energies (8 atoms, 120 k-points, bands at 18 k-points): 39 s on 4 vCPUs (Intel Xeon).", "BoltzTraP2, band interpolation and Boltzmann transport (8 atoms, 4 bands, 616 irreducible k-points): 29 s on 4 vCPUs (AMD EPYC).", "Together these used 39 vCPU-minutes."]}}